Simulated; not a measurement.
{"formula": "La4ZnSe3", "space_group": "I4/mmm", "property": "orbital make-up of the electronic states", "method": {"name": "r²SCAN+rVV10, with Löwdin's projections of the states", "program": "our DFT code", "known_error": "In our tests on 61 crystals, our DFT code and VASP agreed within 0.05 eV on a centre and 1 point on a share nine times in ten, but another choice of orbitals often changes a share by 10 to 60% of itself, and typically moves a centre by 0.1 eV, or by 0.3 for an early metal's d and 0.7 for a metal's p."}, "notes": ["Our DFT code projects the states on free atoms' orbitals, made orthogonal by Löwdin's method, and our own script averages over energy, so counts and shares are approximate.", "A shell's centre is the mean energy of the middle 80% of its filled states, over all its element's atoms, and its marks are the means around their 10% and 90% points. Its count includes its share of the bonds, so a formally empty shell has one too.", "In our tests against measurement (in arXiv:1505.05245 and arXiv:2007.11150), r²SCAN put the d states of Zn and Cd 1.6 to 3.2 eV too high.", "Energies are from the Fermi level, and states are counted down to −12 eV, or −17 for La 5d, Zn 3d and Se 4p. A shell may have gaps between its marks, so its centre is a mean and needn't be a level. Weight in a distant band can pull a mark far out, and the centre too.", "Densities of states are of both spins, and are converged to about 5%, except beside narrow peaks and in dips. Those at the Fermi level are averaged over about 0.1 eV, so beside a steep edge they take in its tail.", "The rest of the states lies in shells that aren't named, such as most elements' outer s, or in no orbital, as between the atoms. Most metals' empty p shells aren't projected on, so their neighbours' counts and shares take in part of that weight.", "The d shell of La is wide enough to take in part of the neighbours' states, so its weight in the filled states and at the Fermi level can be too high.", "The f shell of La is empty in the free atom, so its count is mixed in from other states, and its weight in the filled states and at the Fermi level depends much on the projection.", "These states are calculated without spin–orbit coupling, which would split Se 4p."], "values": {"filled_shells": {"La 5d": {"electrons_per_atom": 2.3, "centre_eV": -2.32, "lower_mark_eV": null, "upper_mark_eV": -0.3}, "La 4f": {"electrons_per_atom": 0.1, "centre_eV": -2.27, "lower_mark_eV": -4.4, "upper_mark_eV": -0.2}, "Zn 3d": {"electrons_per_atom": 9.9, "centre_eV": -7.01, "lower_mark_eV": -7.1, "upper_mark_eV": -7.0}, "Se 4p": {"electrons_per_atom": 4.4, "centre_eV": -4.06, "lower_mark_eV": -4.9, "upper_mark_eV": -3.4}}, "states_at_the_fermi_level_per_eV_per_atom": 0.46, "mean_states_per_eV_per_atom_in_ranges_from_the_fermi_level": {"−1.5 to 0 eV": 0.5, "−0.3 to 0 eV": 0.54, "0 to 0.3 eV": 0.52, "0 to 1.5 eV": 0.78}, "shares_at_the_fermi_level_percent": {"La 5d": 71, "La 4f": 10, "Se 4p": 4, "the rest": 15}, "states_at_the_fermi_level_per_eV_per_atom_of_its_element": {"La 5d": 0.65, "La 4f": 0.094, "Zn 3d": 0.011, "Se 4p": 0.045}}, "structure": {"cell": {"a": 6.113, "c": 12.249}, "sites": [["La", "4c", 0, 0.5, 0], ["La", "4e", 0, 0, 0.2523], ["Zn", "2a", 0, 0, 0], ["Se", "2b", 0, 0, 0.5], ["Se", "4d", 0, 0.5, 0.25]], "relaxed_in": "r²SCAN+rVV10", "starting_structure": "a calculated one from the Alexandria database"}, "ground_state": {"method": "r²SCAN+rVV10", "program": "our DFT code", "energy_above_hull_meV_per_atom": 14, "magnetic_order": "none"}, "notes_on_the_results": {"notes": ["Part of La 5d lies far down, among the s bands, which pull its lower mark down to −7.1 eV, so that isn't given as a value.", "Within 1.5 eV of the Fermi level the density of states, per eV and atom and averaged over about 0.1 eV, is highest (1.68) at the upper end of that range. Unaveraged, it is under 0.002, as in a gap or a very light band, from about −3.03 to −1.13 eV."]}, "run_times": {"this_property": ["Our DFT code, r²SCAN+rVV10 single point with density of states (8 atoms, 7×7×7 k-mesh, 12×12×12 k-mesh for the density of states): 21 s on 16 vCPUs (AMD EPYC)."]}}